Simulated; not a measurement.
{"formula": "Cs2TaI2Br4", "space_group": "I4/mmm", "property": "magnetic ground state among collinear orders", "method": {"name": "r²SCAN+rVV10", "program": "dft", "known_error": "On insulators without a U in our tests, it told rightly whether a magnet has a net moment or is an antiferromagnet in 124 of 135, missed measured ordered moments by 0.4 μB on average, and gave an order to 9 of 22 that really have none. Its competing phases and elements may have used any of our builds. Put on one zero, their energies agreed within 0.13 meV per atom in nine of ten, but about one magnetic run in fifty ended in another state."}, "notes": ["The moments are spins alone, and a site's is that within a sphere whose radius is about 0.4 of its atom's shortest bond. That holds only a third to three quarters of a 4d or 5d ion's spin.", "The values with spin–orbit coupling rest on a further run, with no atom moved and the spins started along c. All the others leave it out.", "Without a U, the gap in r²SCAN+rVV10 of a compound with moments on an open d shell can be several times too narrow.", "The magnetic orders were compared without spin–orbit coupling, which is strong on Ta, and can change which is lowest."], "caution": "Some of these results are doubtful; see the notes after them.", "values": {"magnetic_order": "ferromagnetic", "kind_of_order_is_decided_in_this_method": false, "net_moment_μB_per_formula_unit": 1.0, "magnetisation_T": 0.035, "site_moments_μB": {"Ta": 0.61}, "with_spin_orbit": {"sizes_of_spin_moments_μB": {"Ta": 0.6}, "net_spin_moment_μB_per_formula_unit": 0.98}, "without_it_on_the_same_k_points": {"sizes_of_spin_moments_μB": {"Ta": 0.61}, "net_spin_moment_μB_per_formula_unit": 1.0}, "list_of_orders_from_another_structure_or_filling": [{"order": "spins opposed in 3/5 of the Ta–Ta pairs at 7.77 Å", "energy_meV_per_magnetic_atom": -0.2}, {"order": "parallel spins", "energy_meV_per_magnetic_atom": 0}, {"order": "spins opposed in 2/5 of the Ta–Ta pairs at 7.77 Å", "energy_meV_per_magnetic_atom": 0.7}, {"order": "spins opposed in 4/5 of the Ta–Ta pairs at 7.77 Å", "energy_meV_per_magnetic_atom": 1.7}]}, "structure": {"cell": {"a": 7.782, "c": 10.993}, "sites": [["Cs", "4d", 0, 0.5, 0.25], ["Ta", "2a", 0, 0, 0], ["I", "4e", 0, 0, 0.2557], ["Br", "8h", 0.2331, 0.2331, 0]], "relaxed_in": "r²SCAN+rVV10", "starting_structure": "a calculated one from the Alexandria database"}, "ground_state": {"method": "r²SCAN+rVV10", "program": "dft", "energy_above_hull_meV_per_atom": 3}, "notes_on_the_results": {"notes": ["By their coarse meshes of k-points, the list's energies can be several meV off.", "The runs in the list of orders had another structure, spin state or filling of the orbitals than the ground state, so their energies don't measure the coupling of its spins.", "The magnetic order is undecided, since the lowest states are too close to rank with confidence. One of them has opposed spins and no net moment, and the values are for another. The spins lie 7.8 Å or more apart and hardly couple, so they would be paramagnetic at all but the lowest temperatures.", "No state is clearly lower than this one, of those found from ten collinear starts. The list's distances and energies, per Ta, are from rougher runs with fewer k-points, on one structure close to the final one. With the two compared states relaxed and with the full k-points, the best other state lies 0.2 meV per Ta lower. That is so slight that parallel spins are shown by convention.", "Parallel spins gain 64 meV per Ta on leaving the crystal's symmetry, under which the electrons share a degenerate level's orbitals equally. That comes from filling some of those orbitals rather than others, together with the distortion, and mostly from the filling if the atoms hardly move.", "A distortion to a lower symmetry strains the crystal by up to 0.2% and shifts atoms by up to 0.02 Å, which is averaged out in the structure that is given."]}}